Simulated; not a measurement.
{"material": "amorphous SiO₂/largely crystalline HfO₂ with an oxide layer of 50% Gd and 50% Ti", "family": "dipole layers between amorphous silica and largely crystalline hafnia", "design": {"dopant": "Gd", "codopant": "Ti", "share": 50}, "added_cations_1e14_per_cm2": {"Gd": 3.63, "Ti": 3.63}, "method": "Learned potentials made this structure. NEP89 quenched the two films, and PET-MAD relaxed them, and then, with every mass set to 25 u, melted the middle of the stack at 5000 K, held it at 3200 K for 4.5 ps, cooled it to 1400 K in 9 ps and then to 100 K, and relaxed it. r²SCAN in VASP at 420 eV (PAW, Γ point, dipole correction) then relaxed it for up to 12 steps, towards 0.12 eV/Å. Atoms tagged 0 stayed where the potentials put them, and those tagged 2 moved as one body. A threshold shift is the vacuum step of a blank, which is the same stack with a layer of HfO₂, less this stack's. The learned potential is poor for open 4f shells, so it melted Y in place of Gd, and only the DFT relaxation tells the two apart. There Gd is trivalent, with its 4f electrons held in the core, so their levels are left out of the gap. Our DFT code has no PAW file of Eu, Gd or Yb with 4f in the core, so VASP calculated these cells. The undoped ones are our DFT code's.", "check_against_measurements": "This method missed its check: for six elements, differences between mean shifts were 0.32 V off, where 0.25 was allowed and predicting no change gives 0.44. That supports a large change's direction, and not its size. The other quantities are unchecked. Measured with Gd alone, in other stacks: about −0.35 V from a cap of unknown dose, though +0.11 V without the gate's silicon overlayer (Caraveo-Frescas et al., Applied Physics Letters, 2012). Measured with Ti alone, in other stacks: about +0.25 V for 1 nm of its oxide (Maeng et al., Applied Physics Letters 96, 082905, 2010).", "limits": "There is no silicon channel, gate metal or fixed charge, and the layer was put at the interface by hand. The potentials have no explicit long-range electrostatics. PET-MAD's energies favour large dipoles more than r²SCAN's do, so it probably exaggerates differences between layers. The slab's free faces can set its gap. The melt's height is fixed by an assumed volume for each oxide, which the added thickness mostly repeats.", "note": "This is one small glass. Its step scatters from glass to glass by 0.6 to 1.2 V, depending on the layer, so only the mean of many is a prediction. A state's shares are of its weight inside VASP's PAW spheres, and another division would give other shares.", "zero_of_the_shifts": "The blank only adds HfO₂ to HfO₂, which should shift nothing, yet its vacuum step lies 0.26 ± 0.05 V from that of the stack with no layer, for an unknown cause. So the zero of these shifts is unsure by about that much, and those from the blank were mostly more negative than the measured ones.", "threshold_shift_of_all_cells_V": {"mean": -0.309, "standard_error": 0.072, "cells": 126, "mean_from_the_stack_with_no_layer": -0.04}, "r2SCAN": {"vacuum_step_hafnia_less_silica_eV": -1.315, "slab_gap_eV": 3.547, "highest_filled_state_shares": {"O": 0.94, "Si": 0.0, "Hf": 0.02, "Gd": 0.01, "Ti": 0.03}, "lowest_empty_state_shares": {"O": 0.08, "Si": 0.0, "Hf": 0.02, "Gd": 0.02, "Ti": 0.88}, "threshold_shift_V": -0.244, "largest_force_left_eV_per_angstrom": 0.07, "dopants": {"Gd": {"effective_coordination_number": 5.84, "oxygen_bond_angstrom": 2.321, "share_of_its_oxygens_on_Si": 0.26, "share_of_its_oxygens_on_Hf": 0.53}, "Ti": {"effective_coordination_number": 3.88, "oxygen_bond_angstrom": 1.856, "share_of_its_oxygens_on_Si": 0.27, "share_of_its_oxygens_on_Hf": 0.47}}, "Si_O_Si_bridges": 44, "oxygens_on_one_Si": 8, "O_O_bonds": 0}, "structure_from_the_learned_potentials": {"cell_angstrom": [10.5, 10.5, 29.0], "elements": "O O Si O O O O Si Si O O Si O O O Si O O Si Si Si O O Si O O O Si O O Si Si O O O O O Si Si O O O Si Si O O Si O O Si O O O O O O O O O Si O Si Si O O O O Si Si O O Si O Hf O Hf O Hf Hf O O Hf Hf O O O O Hf O O O O O O O Hf O Hf O Hf O Hf O O Hf O O Hf O O O Hf O Hf O O O O O Hf O O O Hf O O O O Hf Hf O Hf Hf Hf O O O Hf O O O O O Hf Gd O Gd O O O Ti Ti O O O Gd O O Gd Ti Ti O O O O O", "tags": "0111010001010011100100100000110011000100101011101110101000011010111101111122111211212222112221121111121221112222222211111211121212211212222112221111111111111111111111", "positions_angstrom": [[2.293, 9.936, 7.137], [5.628, 0.511, 10.62], [1.966, 6.468, 13.475], [1.006, 6.581, 12.216], [10.026, 10.475, 7.343], [0.194, 4.071, 11.513], [7.614, 9.796, 6.034], [3.198, 8.731, 6.543], [0.568, 2.601, 8.61], [3.028, 8.835, 16.468], [9.346, 1.275, 5.246], [3.655, 0.833, 13.925], [1.461, 1.271, 8.618], [9.196, 4.045, 5.377], [5.759, 2.879, 11.769], [6.3, 5.953, 9.746], [7.539, 7.731, 13.162], [6.15, 9.936, 8.189], [1.002, 10.329, 8.037], [6.982, 3.886, 11.517], [3.392, 6.002, 7.419], [3.493, 7.612, 7.696], [6.94, 5.215, 12.467], [0.441, 7.893, 5.743], [5.853, 1.203, 6.228], [0.282, 7.858, 7.384], [1.754, 5.787, 7.486], [6.083, 5.442, 6.685], [7.171, 7.093, 10.51], [3.801, 1.156, 12.342], [0.398, 6.431, 8.195], [9.341, 2.633, 6.166], [6.96, 4.475, 9.992], [3.838, 2.515, 10.036], [2.081, 8.043, 5.471], [0.166, 2.857, 7.068], [4.703, 9.292, 6.061], [3.12, 3.92, 9.651], [6.062, 10.117, 6.573], [10.09, 9.16, 5.162], [2.959, 4.686, 11.087], [6.029, 2.026, 8.688], [4.073, 5.477, 11.999], [9.2, 10.286, 5.937], [0.26, 9.796, 9.533], [1.619, 3.689, 9.15], [9.55, 10.483, 10.437], [9.614, 5.577, 7.599], [10.206, 1.282, 11.284], [4.738, 1.77, 11.173], [9.705, 2.861, 9.426], [6.267, 6.156, 8.128], [1.793, 5.01, 14.209], [4.55, 5.86, 6.218], [8.861, 9.598, 11.596], [10.116, 6.56, 5.231], [7.469, 5.895, 5.912], [5.995, 3.833, 6.689], [8.076, 2.392, 7.146], [6.578, 0.57, 9.302], [1.691, 7.534, 14.662], [9.087, 5.544, 6.022], [9.742, 2.821, 11.043], [3.85, 4.76, 8.389], [9.148, 6.115, 11.711], [4.515, 4.586, 13.304], [3.427, 6.769, 12.772], [0.102, 5.7, 11.263], [6.465, 2.39, 7.171], [8.315, 3.018, 11.746], [0.408, 6.285, 9.771], [7.674, 6.622, 12.01], [6.446, 4.672, 20.1], [8.101, 0.791, 19.749], [4.685, 0.564, 21.829], [8.177, 1.826, 23.408], [1.147, 7.471, 18.017], [1.165, 6.175, 19.802], [3.036, 3.443, 18.456], [6.423, 2.977, 23.837], [4.693, 4.71, 18.262], [6.388, 8.568, 18.473], [9.924, 4.411, 22.306], [9.723, 1.924, 19.311], [4.685, 5.814, 21.823], [9.93, 0.535, 23.782], [1.174, 0.569, 21.824], [4.679, 7.073, 23.405], [4.733, 10.077, 18.202], [8.14, 7.449, 18.172], [9.933, 8.226, 23.835], [8.181, 8.542, 22.022], [4.682, 8.54, 22.016], [6.41, 9.914, 20.166], [8.206, 4.447, 18.18], [4.678, 1.826, 23.408], [6.511, 2.008, 19.66], [4.69, 6.054, 19.754], [8.061, 10.031, 18.175], [6.372, 3.48, 18.061], [1.219, 10.009, 18.197], [1.175, 1.826, 23.407], [1.399, 4.871, 18.296], [1.174, 3.293, 22.015], [1.177, 7.077, 23.402], [2.948, 9.982, 20.159], [2.946, 1.963, 19.889], [10.158, 3.67, 18.201], [6.434, 0.536, 23.78], [4.677, 3.288, 22.013], [2.927, 5.784, 23.767], [9.93, 9.663, 22.308], [8.173, 5.819, 21.825], [2.926, 4.407, 22.303], [8.175, 3.292, 22.017], [1.169, 5.817, 21.822], [6.442, 7.179, 19.979], [2.985, 4.663, 20.199], [4.622, 7.501, 18.279], [9.853, 8.668, 18.464], [9.906, 7.184, 19.939], [2.928, 8.224, 23.833], [2.943, 3.881, 16.285], [4.708, 0.89, 19.704], [7.393, 1.733, 17.021], [6.428, 5.784, 23.781], [9.997, 4.658, 20.076], [6.428, 8.226, 23.838], [2.936, 8.716, 18.553], [6.433, 9.659, 22.311], [8.185, 0.568, 21.826], [1.146, 0.901, 19.591], [8.141, 5.969, 19.67], [6.426, 4.411, 22.307], [5.856, 8.761, 16.323], [9.925, 2.978, 23.835], [2.928, 0.534, 23.775], [8.179, 7.074, 23.409], [2.926, 2.975, 23.833], [2.872, 7.241, 20.001], [9.906, 9.966, 20.125], [1.18, 8.543, 22.011], [9.924, 5.785, 23.777], [2.931, 9.659, 22.308], [1.055, 9.625, 15.402], [10.054, 9.165, 13.916], [5.559, 0.683, 16.204], [4.117, 6.313, 15.569], [2.087, 0.875, 14.389], [4.324, 9.883, 14.395], [8.692, 0.425, 16.281], [4.469, 4.444, 15.178], [7.674, 10.493, 14.815], [0.003, 4.271, 16.299], [10.156, 1.299, 15.753], [1.198, 2.878, 15.193], [5.913, 4.0, 16.066], [4.98, 5.974, 10.725], [1.73, 5.905, 16.299], [8.47, 9.346, 13.37], [4.387, 8.213, 15.462], [1.308, 2.325, 17.99], [4.653, 2.148, 17.935], [8.18, 0.458, 9.591], [9.718, 9.29, 16.532], [4.44, 1.942, 14.82]]}, "structure_after_r2SCAN": {"cell_angstrom": [10.5, 10.5, 29.0], "elements": "O O Si O O O O Si Si O O Si O O O Si O O Si Si Si O O Si O O O Si O O Si Si O O O O O Si Si O O O Si Si O O Si O O Si O O O O O O O O O Si O Si Si O O O O Si Si O O Si O Hf O Hf O Hf Hf O O Hf Hf O O O O Hf O O O O O O O Hf O Hf O Hf O Hf O O Hf O O Hf O O O Hf O Hf O O O O O Hf O O O Hf O O O O Hf Hf O Hf Hf Hf O O O Hf O O O O O Hf Gd O Gd O O O Ti Ti O O O Gd O O Gd Ti Ti O O O O O", "tags": "0111010001010011100100100000110011000100101011101110101000011010111101111122111211212222112221121111121221112222222211111211121212211212222112221111111111111111111111", "positions_angstrom": [[2.293, 9.936, 7.137], [5.693, 0.516, 10.612], [2.178, 6.659, 13.288], [1.167, 6.724, 12.07], [10.026, 10.475, 7.343], [0.26, 4.126, 11.539], [7.614, 9.796, 6.034], [3.198, 8.731, 6.543], [0.568, 2.601, 8.61], [3.471, 8.881, 16.299], [9.346, 1.275, 5.246], [4.031, 0.999, 13.872], [1.461, 1.271, 8.618], [9.196, 4.045, 5.377], [5.866, 2.961, 11.593], [6.464, 5.975, 9.725], [7.636, 7.814, 13.205], [6.15, 9.936, 8.189], [1.002, 10.329, 8.037], [7.12, 3.946, 11.49], [3.392, 6.002, 7.419], [3.493, 7.612, 7.696], [7.051, 5.265, 12.463], [0.441, 7.893, 5.743], [5.853, 1.203, 6.228], [0.282, 7.858, 7.384], [1.754, 5.787, 7.486], [6.083, 5.442, 6.685], [7.269, 7.142, 10.536], [3.935, 1.291, 12.293], [0.398, 6.431, 8.195], [9.341, 2.633, 6.166], [7.238, 4.553, 9.973], [3.858, 2.509, 9.968], [2.081, 8.043, 5.471], [0.166, 2.857, 7.068], [4.703, 9.292, 6.061], [3.133, 3.916, 9.628], [6.062, 10.117, 6.573], [10.09, 9.16, 5.162], [3.024, 4.697, 11.058], [6.029, 2.026, 8.688], [4.195, 5.478, 11.899], [9.2, 10.286, 5.937], [0.289, 9.789, 9.523], [1.623, 3.686, 9.155], [9.596, 10.507, 10.422], [9.614, 5.577, 7.599], [10.277, 1.304, 11.259], [4.834, 1.83, 11.072], [9.722, 2.894, 9.447], [6.267, 6.156, 8.128], [2.006, 5.226, 14.052], [4.55, 5.86, 6.218], [8.917, 9.629, 11.586], [10.116, 6.56, 5.231], [7.469, 5.895, 5.912], [5.995, 3.833, 6.689], [8.076, 2.392, 7.146], [6.621, 0.568, 9.287], [1.999, 7.738, 14.468], [9.087, 5.544, 6.022], [9.821, 2.858, 11.064], [3.85, 4.76, 8.389], [9.272, 6.22, 11.843], [4.655, 4.61, 13.199], [3.632, 6.853, 12.563], [0.175, 5.764, 11.283], [6.465, 2.39, 7.171], [8.414, 3.043, 11.813], [0.37, 6.283, 9.759], [7.774, 6.698, 12.051], [6.911, 4.907, 19.909], [8.555, 1.04, 19.558], [5.17, 0.81, 21.62], [8.662, 2.071, 23.199], [1.568, 7.717, 17.876], [1.625, 6.417, 19.615], [3.507, 3.663, 18.29], [6.908, 3.222, 23.628], [5.157, 4.938, 18.068], [6.866, 8.787, 18.317], [10.409, 4.657, 22.096], [10.187, 2.142, 19.136], [5.17, 6.059, 21.614], [10.416, 0.781, 23.573], [1.659, 0.815, 21.615], [5.164, 7.319, 23.196], [5.188, 10.289, 18.016], [8.621, 7.677, 18.006], [10.418, 8.472, 23.626], [8.666, 8.787, 21.812], [5.167, 8.786, 21.807], [6.877, 10.148, 19.98], [8.679, 4.673, 18.035], [5.163, 2.072, 23.199], [6.967, 2.237, 19.509], [5.161, 6.275, 19.56], [8.495, 10.25, 18.024], [6.851, 3.712, 17.921], [1.735, 10.248, 17.997], [1.66, 2.072, 23.197], [1.887, 5.094, 18.144], [1.659, 3.539, 21.806], [1.662, 7.322, 23.192], [3.439, 10.21, 19.971], [3.422, 2.186, 19.708], [10.633, 3.894, 18.062], [6.919, 0.781, 23.57], [5.162, 3.533, 21.804], [3.412, 6.03, 23.558], [10.415, 9.909, 22.099], [8.658, 6.065, 21.615], [3.411, 4.652, 22.093], [8.66, 3.538, 21.808], [1.654, 6.062, 21.612], [6.924, 7.396, 19.794], [3.48, 4.894, 20.012], [5.106, 7.728, 18.124], [10.311, 8.884, 18.329], [10.36, 7.414, 19.789], [3.413, 8.469, 23.624], [3.383, 4.094, 16.107], [5.169, 1.111, 19.518], [7.895, 1.98, 16.962], [6.913, 6.03, 23.572], [10.48, 4.901, 19.899], [6.913, 8.471, 23.629], [3.416, 8.936, 18.376], [6.918, 9.905, 22.101], [8.67, 0.814, 21.617], [1.626, 1.125, 19.395], [8.614, 6.203, 19.484], [6.911, 4.656, 22.098], [6.359, 8.938, 16.178], [10.41, 3.223, 23.626], [3.413, 0.78, 23.566], [8.664, 7.319, 23.2], [3.412, 3.221, 23.624], [3.336, 7.467, 19.797], [10.391, 10.205, 19.931], [1.665, 8.789, 21.802], [10.409, 6.031, 23.568], [3.416, 9.905, 22.099], [1.456, 9.779, 15.262], [10.312, 9.262, 13.826], [6.056, 0.907, 16.065], [4.596, 6.479, 15.327], [2.511, 1.066, 14.443], [4.738, 10.051, 14.274], [9.135, 0.666, 16.177], [4.917, 4.59, 15.057], [8.03, 10.7, 14.753], [0.449, 4.504, 16.197], [10.548, 1.561, 15.586], [1.572, 3.134, 14.955], [6.404, 4.126, 15.916], [5.119, 5.871, 10.625], [2.194, 6.144, 16.142], [8.676, 9.406, 13.388], [4.899, 8.378, 15.308], [1.772, 2.567, 17.864], [5.13, 2.377, 17.787], [8.225, 0.474, 9.571], [10.148, 9.542, 16.432], [4.892, 2.118, 14.672]]}, "run_times": ["melt and quench of 2 cells with the learned potential PET-MAD, 64 runs (166 atoms): 3,699 to 5,642 s each on 4 vCPUs (AMD EPYC).", "r²SCAN relaxation in VASP, 128 runs (166 atoms): 1,316 to 18,866 s each on 16 vCPUs (AMD EPYC, Intel Xeon).", "HSE06 single point in VASP, 4 runs (166 atoms): 1,279 to 2,992 s each on 16 vCPUs (AMD EPYC, Intel Xeon)."]}